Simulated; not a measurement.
{"formula": "HgZn3Te4", "space_group": "Pmn2_1", "property": "point defect", "of": {"defect": "La on Hg's site"}, "method": {"name": "r²SCAN+rVV10 supercell at one k-point, searched from several starting structures in PBEsol, corrected for its size, and set against HSE06's band edges", "program": "VASP 6.6.1, with our DFT code for the band edges and the permittivity, and pydefect 0.10.1 for the correction", "known_error": "Twenty donors' levels were 0.15 eV from measured ones on average, but the seven deeper than 0.1 eV were 0.4 off and the worst 1.4; formation energies were 0.5 eV off for Schottky and Frenkel pairs, nearly all in halides, and a like calculation of neutral oxygen vacancies was 0.8 eV off."}, "notes": ["Charges from +1 to −1 were calculated, in a supercell of 48 atoms whose images lie 10.4 Å apart. There, at one mean-value k-point, away from Γ, VASP relaxed eleven defect structures with PBEsol, and then, with r²SCAN+rVV10, the best at each charge that the defect held. A relaxation stops, often at its first step in the second functional, once it is predicted to gain under 4 meV more in the first or 8 meV in the second, and that gain is counted. One that runs out of steps may have up to 50 meV left. The size correction (after Kumagai and Oba) uses a static permittivity of 11.6 to 12.3 by axis.", "Only the nearest neighbours are listed, so longer bonds may be left out.", "The remaining notes are on the crystal's structure and ground state.", "Without spin–orbit coupling, a narrow gap in r²SCAN+rVV10 of a compound of Sb, Te, Hg or Tl can be too wide as well as too narrow.", "With spin–orbit coupling a gap in r²SCAN+rVV10 is usually too narrow, so it needn't be nearer the real one than the gap without."], "caution": "Some of these results are doubtful; see the notes after them.", "values": {"stable_charges": null, "transition_levels": null, "formation_energy_with_fermi_level_at_valence_band_top_eV": null, "formation_energy_with_fermi_level_in_mid_gap_eV": null}, "structure": {"cell": {"a": 8.719, "b": 7.549, "c": 7.193}, "sites": [["Hg", "2a", 0, 0.1658, 0], ["Zn", "2a", 0, 0.8273, 0.4953], ["Zn", "4b", 0.2496, 0.335, 0.4935], ["Te", "2a", 0, 0.1617, 0.3906], ["Te", "2a", 0, 0.8155, 0.8617], ["Te", "4b", 0.2388, 0.6594, 0.3604]], "relaxed_in": "r²SCAN+rVV10", "starting_structure": "a calculated one from the Alexandria database"}, "ground_state": {"method": "r²SCAN+rVV10", "program": "our DFT code", "energy_above_hull_meV_per_atom": 9, "magnetic_order": "none"}, "notes_on_the_results": {"notes": ["The band edges are HSE06's, by our DFT code, 1.6 eV apart. Aligned by the mean electrostatic potential, HSE06's valence-band top lies 0.24 eV below r²SCAN+rVV10's, and its conduction-band bottom 0.23 eV above r²SCAN+rVV10's, whose gap is 1.18 eV with the supercell's settings. These values leave out spin–orbit coupling, which narrows the ground state's gap by 0.25 eV. Unless it is said below, a deep level stays put while those edges move, so its depth changes by that edge's shift.", "The defect's levels aren't settled, since at a charge of −1 the whole cell rearranged. Started from the same rearrangement, the perfect supercell gains nothing that matters in PBEsol, so the rearrangement is the defect's own, and reaches too far for this cell.", "The study goes on without counting those runs of the defect, so none of the numbers below is settled. That leaves no calculated state at a charge of −1, though one there may be stable. It may lie far lower, so any formation energy below may be far too high, and any charge beyond those that were calculated is a guess. As the Fermi level rises through the gap, the defect's charge goes from +1 to 0. (+1/0) lies 1.60 eV above the valence-band top and 0.05 eV below the conduction-band bottom: its electron traps itself on a single Hg (one with 4 Te neighbours), though it is at the point of spreading. That comes from the closed shell's own orbital, counted from the band edge, which avoids the self-interaction that spreads such a carrier. This level moves with that edge, so HSE06's shift is no part of its depth. In our tests an electron that spreads this far over its neighbours came out up to 1 eV deeper than in HSE06, where that charge often wasn't stable.", "At a charge of +1, it has 5 Te at 3.03 to 3.42 Å, where Hg had 4 Te at 2.82 Å, and lies 0.8 Å off the site. At a charge of 0 the defect has the trapped electron. 34% of its orbital is on one Hg, with 36% in all on four Te and 9% on one La, up to 6.3 Å away. The Hg's 4 bonds to Te, of 2.77 to 2.99 Å, lengthen by between 0.00 and 0.17 Å. The Hg moves 0.34 Å relative to those neighbours.", "Formation energy, not settled: 2.04 eV with the Fermi level in mid-gap (1.22 eV at the valence-band top and 2.81 eV at the conduction-band bottom), under the conditions of growth that favour the defect most, with chemical potentials, counted from the elements at 0 K, of −4.28 eV for La and 0.00 eV for Hg, in equilibrium with elemental Hg, solid HgTe from the Materials Project and solid LaTe₂ from the Materials Project. These energies put the crystal 9 meV per atom above its competing phases of other formulas, which is within the functional's error, so it is taken as level with them, which narrows the chemical potentials' range or fixes them.", "At a charge of −1 at least one starting structure didn't settle, or rearranged the whole cell, and is left out. Where La has a partly filled d or f shell, its levels are less sure, since r²SCAN misplaces such a shell.", "These further numbers aren't settled. A state at a charge of −1 isn't counted, since the whole cell rearranged. If it is counted, then by r²SCAN+rVV10's own states, at +1 and −1, without the trapped one, (+1/−1) lies 0.36 eV below the conduction-band bottom. The distortion that traps the electron costs 0.36 eV, so that its light would peak at 1.23 eV."]}, "run_times": {"this_property": ["Our DFT code, r²SCAN single point, 2 runs (16 atoms): 12 s (24 k-points) and 52 s (96 k-points) on 4 vCPUs.", "Our DFT code, r²SCAN single point with band energies (16 atoms, 24 k-points, bands at 54 k-points): 18 s on 16 vCPUs (AMD EPYC).", "Our DFT code, r²SCAN single point with band energies, 2 runs (16 atoms): 21 s (54 k-points, bands at 4 k-points) and 34 s (24 k-points, bands at 9 k-points) on 4 vCPUs.", "Our DFT code, HSE06 single point with band energies (16 atoms, 36 k-points, bands at 2 k-points): 2.8 min on 32 vCPUs (AMD EPYC).", "Our DFT code, r²SCAN DFPT Γ-point phonons, permittivity and Born charges with their ground state (16 atoms, 48 k-points, 180-point k-mesh for the density and further k-points of its own for the field's response): 13 min on 16 vCPUs (Intel Xeon).", "pydefect, finite-size charge corrections, 14 runs: 2 to 3 s each on 4 vCPUs (AMD EPYC), summing to 36 s.", "Its runs, timed or not, include those on the perfect crystal, and any on an element, but not those behind its hull of competing phases."]}}